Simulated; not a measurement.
{"formula": "RhSbTe", "space_group": "P2_1/c", "property": "band gap", "method": {"name": "HSE06, without phonons or spin–orbit coupling, but for the values that name the coupling", "program": "dft", "known_error": "In our tests HSE06 closed several narrow gaps, of up to 0.3 eV, and an optical one of 0.75 eV. A zero can also be false where the real crystal has a lower symmetry."}, "notes": ["The calculation keeps the crystal's symmetry, so it could miss a gap that needs orbitals or charges to order, or atoms to pair."], "values": {"band_gap_eV": 0.0, "band_gap_with_spin_orbit_eV": 0.0}, "structure": {"cell": {"a": 6.696, "b": 6.451, "c": 6.672, "beta": 105.35}, "sites": [["Rh", "4e", 0.2468, 0.0043, 0.2507], ["Sb", "4e", 0.1358, 0.1333, 0.8625], ["Te", "4e", 0.3538, 0.6316, 0.1462]], "relaxed_in": "r²SCAN", "starting_structure": "a calculated one from the Alexandria database"}, "ground_state": {"method": "r²SCAN", "program": "dft", "energy_above_hull_meV_per_atom": 0, "band_gap_eV": 0.0, "band_gap_with_spin_orbit_eV": 0.0, "magnetic_order": "none"}, "notes_on_the_results": {"notes": ["The valence and conduction bands overlap, by at least 0.19 eV.", "When HSE06 is made self-consistent with spin–orbit coupling, any gap is still under 0.05 eV."]}, "run_times": {"this_property": ["HSE06 single point with band energies (12 atoms, 64 k-points, bands at 5 k-points): 56 s on 16 vCPUs (Intel Xeon).", "HSE06 single point (12 atoms, 64 k-points): 47 s on 16 vCPUs (Intel Xeon).", "HSE06+SOC single point with band energies (12 atoms, 64 k-points, bands at 2 k-points): 7.5 min on 32 vCPUs (Intel Xeon).", "Together these used 4.4 vCPU-hours."]}}